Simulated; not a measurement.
{"formula": "C18H12F4I2N2", "space_group": "P-1", "property": "Bader charges", "method": {"name": "r²SCAN+rVV10, with Bader's analysis of the density", "program": "our DFT code", "known_error": "In our tests on over 100 crystals, our DFT code's and VASP's mean charges of an element differed by 0.01 e in the median, and by about 0.3 e at most, in perchlorates, where our DFT code's match a calculation with all the electrons."}, "notes": ["Sites are numbered by element in the order of the structure's list, and are given only where an element's atoms differ by 0.05 e or more.", "A Bader charge is not an oxidation state: in a salt it's usually smaller, and in an alloy it also counts how the atoms share the space.", "Our own script averages the atoms' charges, and gives any maximum of the density on a bond between two like atoms of a non-metal or metalloid to those atoms.", "The values leave out spin–orbit coupling.", "The remaining notes are on the crystal's structure and ground state.", "In a crystal of molecules, the gap in r²SCAN+rVV10 was typically 35 to 45% narrower than by G₀W₀ in our tests."], "values": {"mean_charges_e": {"C": 0.23, "H": 0.06, "N": -1.32, "I": 0.3, "F": -0.69}, "charges_of_unlike_sites_e": {"C1": 0.55, "C2": 0.54, "C3": 0.58, "C4": 0.58, "C5": -0.15, "C6": -0.03, "C7": -0.03, "C8": -0.01, "C9": 0.03}, "mean_basin_volumes_Å3": {"C": 9.8, "H": 6.7, "N": 14.5, "I": 41.8, "F": 15.7}}, "structure": {"cell": {"a": 4.995, "b": 9.393, "c": 10.37, "alpha": 64.88, "beta": 84.18, "gamma": 88.76}, "sites": [["C", "2i", 0.0198, 0.2216, 0.3772], ["C", "2i", 0.0063, 0.4626, 0.1875], ["C", "2i", 0.063, 0.0434, 0.8568], ["C", "2i", 0.1386, 0.8812, 0.0959], ["C", "2i", 0.2053, 0.9222, 0.9514], ["C", "2i", 0.2136, 0.4947, 0.7452], ["C", "2i", 0.2006, 0.7459, 0.5479], ["C", "2i", 0.3218, 0.6006, 0.6093], ["C", "2i", 0.4498, 0.444, 0.4701], ["H", "2i", 0.1211, 0.1102, 0.4227], ["H", "2i", 0.0948, 0.5428, 0.0818], ["H", "2i", 0.301, 0.3804, 0.799], ["H", "2i", 0.2763, 0.8324, 0.4423], ["H", "2i", 0.2952, 0.5027, 0.399], ["H", "2i", 0.3569, 0.3389, 0.5583], ["N", "2i", 0.1223, 0.3233, 0.2473], ["I", "2i", 0.4978, 0.8031, 0.874], ["F", "2i", 0.1128, 0.0873, 0.7153], ["F", "2i", 0.2746, 0.7694, 0.1944]], "relaxed_in": "r²SCAN+rVV10", "starting_structure": "a measured one from the Crystallography Open Database"}, "ground_state": {"method": "r²SCAN+rVV10", "program": "our DFT code", "energy_above_hull_meV_per_atom": 343, "magnetic_order": "none"}, "notes_on_the_results": {"notes": ["The remaining notes are on the crystal's structure and ground state.", "Its volume ends 8% smaller than in the measured structure from which it began. The calculation leaves out thermal and zero-point expansion."]}, "run_times": {"this_property": ["Our DFT code, r²SCAN+rVV10 single point with Bader charges (38 atoms, 96 k-points): 34 s on 16 vCPUs (AMD EPYC)."]}}